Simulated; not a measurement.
{"formula": "V3WIr4", "space_group": "Cmmm", "property": "optical response and colour of a metal", "method": {"name": "r²SCAN", "program": "dft", "known_error": "In our tests on 21 metals, its reflectance near 633 nm missed the measured one by 4 percentage points in the median, but by 19 to 28 in copper, TiN and AuAl₂, and in an earlier test by 38 in VN."}, "notes": ["The spectrum is that of independent particles, without local fields or spin–orbit coupling. The free electrons' damping isn't calculated, but taken as 0.1 eV. The transitions between bands are smeared by 0.1 eV, and their lifetimes, which would smooth peaks and dips, are left out.", "A reflectance is a flat surface's at normal incidence, and the colour is that of its mirror reflection in daylight. They and ε are means over polarisations. The film is free-standing and has that mean ε, and the sunlight is AM1.5G. The sphere is far smaller than the wavelength, and a value for a range is a mean over photon energy.", "These are the figures of the magnetic order that is given, and can change much with that order. The plasma energy and colour can be far off if the moments are false.", "The lowest plasmon is taken as the first energy at which ε₁ rises through zero with an ε₂ under 2, or under 5 if that zero is sharp."], "caution": "The crystal's structure or ground state is in some doubt; see the notes after the results.", "structure": {"cell": {"a": 7.397, "b": 7.781, "c": 3.89}, "sites": [["V", "2a", 0, 0, 0], ["V", "4j", 0, 0.2637, 0.5], ["W", "2b", 0.5, 0, 0], ["Ir", "4e", 0.25, 0.25, 0], ["Ir", "4h", 0.2354, 0, 0.5]], "relaxed_in": "r²SCAN", "starting_structure": "a calculated one, made by putting other elements into a structure from the Materials Project or the Crystallography Open Database and relaxing it with the learned potential PET-OMat"}, "values": {"unscreened_plasma_energy_of_free_electrons_eV": 5.32, "least_unscreened_plasma_energy_over_polarisations_eV": 4.35, "polarisation_of_plasmon_and_onset": "along c", "lowest_plasmon_eV": null, "interband_onset_eV": null, "reflectance_percent": {"450 nm": 63, "550 nm": 61, "633 nm": 59, "650 nm": 58}, "permittivity_at_633_nm": {"ε1": 13, "ε2": 35}, "interband_ε2": {"0.5 eV": 78, "0.75 eV": 53, "1 eV": 39, "1.25 eV": 30, "1.5 eV": 27, "2 eV": 36, "3 eV": 29, "5 eV": 12}, "colour_CIELAB": {"L*": 82, "a*": -1, "b*": -1, "C*": 2}, "sunlight_absorbed_by_an_opaque_piece_percent": 37, "daylight_through_a_10_nm_film_percent": 11, "width_of_hyperbolic_range_eV": 0.0, "absorption_of_a_small_sphere_in_water_um2_per_um3": {"400 to 700 nm": 7.3, "700 to 1350 nm": 4.2}, "mean_interband_ε2_from_800_to_2500_nm": 42}, "ground_state": {"method": "r²SCAN", "program": "dft", "energy_above_hull_meV_per_atom": 41, "magnetic_order": "ferromagnetic", "kind_of_order_is_decided_in_this_method": false}, "notes_on_the_results": {"notes": ["The free electrons' plasma energy is 5.32 eV (4.4 along a, 5.4 along b and 6.0 along c). The plasmon is given for light polarised along c, where the crystal conducts best. That polarisation's ε₁ first rises through zero at 1.37 eV, but with an ε₂ of 29 that is too damped to count as a plasmon. That polarisation has no plasmon up to 24 eV.", "Up to 8 eV, the mean ε₂ of the transitions between bands has a local peak of 38 at 2.2 eV. For light polarised along c, the ε₂ of the transitions between bands is already over 1 at 0.3 eV, the lowest energy that is looked at, so no onset is given.", "At 633 nm, depending on the polarisation, it reflects 56% along a, 61% along b and 59% along c, a contrast of 5 points.", "The absorption of a small sphere of it in water has no strong, clear peak between 0.5 and 5 eV, but rises to 40 μm² per μm³ by 5 eV. The sphere's plasmon needs ε₁ near −3.5 and a small ε₂.", "From 1.23 eV to 1.39 eV, ε₁ is negative for one polarisation and positive for another, and that is the widest of several such stretches. But to count as hyperbolic it has to be larger in size than ε₂ in both, and no such range is 0.05 eV wide. Within that stretch it comes nearest at 1.29 eV, where ε is 2.6 + 25i along a, −2.4 + 37i along b and −3.5 + 31i along c.", "The remaining notes are on the crystal's structure and ground state.", "The magnetic order is undecided, since the lowest states are too close to rank with confidence. DFT often gives a metal weak moments that the real one lacks, so this one's may not be real."]}, "run_times": {"this_property": ["r²SCAN single point with independent-particle optics (8 atoms, 1,000 k-points, 140 bands, k·p interpolation between the k-points, spin-polarised): 1.9 min on 16 vCPUs (AMD EPYC)."]}}